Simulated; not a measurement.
{"step": "CH3CH* + O* → CH3C* + OH*", "face": "Pt(111)", "about": "Part of a network of reactions for the thermal atomic layer deposition of Pt on itself. The slab was cut from the crystal at rev-vdW-DF2's lattice (a = 3.954 Å), and is 6.8 Å thick, with its lowest 50% of atoms held. In rev-vdW-DF2's tests of this slab with Cl, CO and an adatom, a finer k-mesh than the energies' moved an energy of adsorption by up to 0.02 eV (1.5%), a wider cell (where the site was the same) by 0.03 eV (1.7%), and more held layers by 0.04 eV (2.7%), where the percentages are of those energies' mean size.", "method": "Plane-wave PAW DFT in our DFT code. rev-vdW-DF2 made the structures and vibrations, from starts that learned potentials proposed, and r²SCAN+rVV10, optB88-vdW and RPBE are single points on those structures. optB88-vdW is close kin to rev-vdW-DF2, so their agreement shows little, and RPBE has no dispersion, so it binds large fragments too weakly. A star marks what is adsorbed. Each fragment is alone in its cell on a clean face, where a film that grows is crowded and rough. Energies are electronic, with no zero-point energy unless they say so. The slab is Pt76, with its lowest 38 atoms held, in a cell of 1.29 nm² by 22.5 Å, with a dipole correction. Its k-mesh is 2×2 shifted for structures and 3×3 shifted for energies, which are extrapolated from a Gaussian smearing of 0.2 eV. Each energy had a search for lower electronic states. rev-vdW-DF2's also tested for a magnet, and the other methods have spin only where it found one. Wavenumbers are with the slab held still, so by the reduced mass the stretch of a bond to one of its atoms is too low, by up to about half where that atom is much the lighter. Reactants and products are each at their lowest found, and apart, from runs that aren't among those timed here. Atoms count as bonded within 1.22 times the sum of their covalent radii plus 0.1 Å, and hollows of different stacking aren't told apart.", "search": "The learned potential PET-MAD began 36 scans and 80 guesses with the bonds half made, and refined the lowest. Another learned potential climbed from 32 copies of the lowest tops. DFT tried 1 of the lowest paths, and a lower one may exist. Moves between sites and conformers are taken to be faster than the step. One calculator jumped between all these structures, which is the likely cause of any warning on its trajectory's energy.", "known_errors": ["Against 15 barriers of small molecules on Ru, Rh, Ir and NiAl, derived from measurements (three are those of functionals that match molecular beams, one of them RPBE), the mean absolute error was 0.41 eV (46% of the mean size) in rev-vdW-DF2, 0.50 (55%) in r²SCAN+rVV10, 0.35 (39%) in optB88-vdW and 0.16 (18%) in RPBE. On average rev-vdW-DF2 put the 7 from the gas 0.56 eV (77%) too low, the 5 splittings on the surface 0.29 eV (31%) too low and the 3 recombinations 0.28 eV (22%) too high. In rev-vdW-DF2, 29 differences between them of over 0.2 eV (0.87 on average) were 58% off, and 86% had the right sign. So rev-vdW-DF2 missed our pass mark (0.2 eV and 25%, with differences under 50% off and 85% right in sign). RPBE met it. Trends between faces are barely tested. No measured case had a halogen, a precursor or a large ligand, or was on Mo or a silicide.", "A random 162 steps were searched again on PET-MAD alone, about three times as hard and from another seed. In rev-vdW-DF2 its top was over 0.1 eV lower (about 14% of a typical barrier) in 24, and that much higher in 11. Only 10 of the lower ones were converged saddles that lead to the products, and those were at most 0.5 eV lower.", "As a test of the program alone, VASP made r²SCAN+rVV10 single points on the same structures for 1099 steps of smaller fragments without spin. Its barriers differed from our DFT code's by a mean 0.004 eV (0.6% of their mean size), and by at most 0.03."], "outcome": "On the lowest proposed path DFT couldn't converge this step's saddle, so the barrier is only an estimate, which may be too high or too low. The top is no stationary point: DFT relaxed it with its reacting coordinates held where PET-MAD's path was highest, and with springs on any other bond within the adsorbate that was about to part. ", "reaction_energy_eV": {"rev-vdW-DF2": -0.79, "r²SCAN+rVV10": -0.81, "optB88-vdW": -0.75, "RPBE": -0.88, "range": "0.13 eV, 16% of their mean size (0.06 eV without RPBE)", "signs": "agree"}, "in_rev-vdW-DF2": {"apart": {"CH3CH*": "C to 2 Pt", "O*": "O to 3 Pt", "CH3C*": "C to 3 Pt", "OH*": "O to 2 Pt"}, "at_the_top": {"bonds_to_the_slab_Å": {"C1–Pt(s)": [2.04, 2.08], "O7–Pt(s)": [2.04, 2.04, 2.15]}, "own_bonds_Å": {"C1–H2": 1.12, "C1–C3": 1.5, "C3–H4": 1.1, "C3–H5": 1.1, "C3–H6": 1.11}, "bader_charge_e": -0.64, "bader_charges_e": {"C1": -0.14, "H2": 0.07, "C3": 0.02, "H4": 0.05, "H5": 0.02, "H6": 0.04, "O7": -0.7}, "work_function_eV": {"clean": 5.95, "with_it": 5.48}, "d_band_centre_of_the_bonded_atoms_when_clean_eV": -2.18, "largest_move_of_a_slab_atom_Å": 0.26, "wavenumbers_cm-1": "100 151 189 199 276 356 408 420 495 869 938 947 1043 1257 1323 1381 1395 2755 2880 2944 2962"}}, "run_times": ["a search for a fragment's poses with the learned potential PET-MAD (82 atoms): 253 s on 16 vCPUs (Intel Xeon).", "a search for a step's saddles with the learned potential PET-MAD (83 atoms): 7,686 s on 16 vCPUs (Intel Xeon).", "rev-vdW-DF2 search for a saddle and its ends in our DFT code, with the learned potential PET-MAD choosing the steps (83 atoms): 14,831 s on 16 vCPUs (Intel Xeon).", "rev-vdW-DF2 relaxation of a slab in our DFT code (76 atoms): 85 s on 16 vCPUs (Intel Xeon).", "rev-vdW-DF2 single point on a slab in our DFT code, with a search for lower electronic states, 3 runs (76 to 83 atoms): 46 to 588 s each on 16 vCPUs (AMD EPYC, Intel Xeon).", "r²SCAN+rVV10 single point on a slab in our DFT code, with a search for lower electronic states, 2 runs (76 to 83 atoms): 208 to 735 s each on 16 vCPUs (AMD EPYC, Intel Xeon).", "optB88-vdW single point on a slab in our DFT code, with a search for lower electronic states, 2 runs (76 to 83 atoms): 71 to 151 s each on 16 vCPUs (AMD EPYC, Intel Xeon).", "RPBE single point on a slab in our DFT code, with a search for lower electronic states, 2 runs (76 to 83 atoms): 78 to 219 s each on 16 vCPUs (AMD EPYC, Intel Xeon).", "searches for saddles and their ends with a learned potential, and not DFT (83 atoms): 12 s on one shared H100.", "rev-vdW-DF2 force constants of an adsorbate by finite differences in our DFT code, 2 runs (83 atoms): 464 to 910 s each on 16 vCPUs (AMD EPYC, Intel Xeon)."]}